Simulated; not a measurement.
{"formula": "Mn3Ge", "space_group": "P6_3/mmc", "property": "a calculation that gave no result", "of": {"calculation": "a search for hops corrected by DFT", "settings": {"ion": "Mn", "by": "interstitial", "directions": 1}}, "method": {"name": "a search for hops corrected by DFT, for the crystal as relaxed in r²SCAN", "program": "UPET 0.3.1, and the DFT code"}, "notes": ["Those differ slightly, which adds to the error of any difference between the runs, and can by itself fail a check.", "The remaining notes are on the crystal's structure and ground state.", "A real form can lie above another if it is made at high pressure or temperature. DFT can also misrank two forms, as r²SCAN puts rutile above anatase, and hcp Co above bcc.", "r²SCAN can give a metal moments that are too large, or that the real one lacks, and can choose the wrong order.", "r²SCAN's large moments on Mn made several metals' volumes over 5% too large in our tests."], "caution": "The crystal's structure or ground state is in some doubt; see the notes after the results.", "structure": {"cell": {"a": 5.35, "c": 4.41}, "sites": [["Mn", "6h", 0.8339, 0.6678, 0.25], ["Ge", "2c", "1/3", "2/3", 0.25]], "relaxed_in": "r²SCAN", "starting_structure": "a calculated one from the Materials Project"}, "ground_state": {"method": "r²SCAN", "program": "dft", "energy_above_hull_meV_per_atom": 36, "magnetic_order": "ferrimagnetic"}, "notes_on_the_results": {"notes": ["No barrier is given for interstitial Mn, since a calculation of the supercell couldn't be completed. The search ran in the learned potential PET-OMat, in a supercell of 48 atoms that repeats every 8.8 Å, with the crystal's lattice held. The interstitial is neutral, since the crystal is a metal. As the potential relaxes it in this supercell, without DFT, the interstitial can rest in several forms. Form A is at (0.10, 0.21, 0.10), with 3 Mn at 2.14 Å and 1 Ge at 2.41 Å. Form B, which is 0.11 eV higher, is a pair of Mn atoms 2.08 Å apart that share one Mn site. Form C, which is 0.33 eV higher, is at (0.67, 0.33, 0.13), with 3 Mn at 2.21 Å and 1 Ge at 2.28 Å. In r²SCAN, form B is the lowest, and form A is 0.57 eV higher. Energies are counted from the interstitial's lowest form, and the potential's values, in the same supercell, are in brackets. Those values, all of the potential's other figures below and the lengths of the hops come from structures that the potential relaxed and DFT didn't. The potential's figures are counted from its own lowest form, which it puts 0.11 eV below the one that is lowest in r²SCAN. The interstitial's hop calculated in r²SCAN is one from form A to form A, of 1.32 Å along ⟨1 −1 2⟩, with its saddle at 1.07 eV (0.18). DFT's steps broke off before they had settled the saddle at 1.07 eV, so that energy is only the last step's, and is no result. For the saddle at 1.07 eV, DFT's energy is that of a structure which the potential relaxed and DFT didn't. The potential's own energies, on structures that it relaxed and DFT didn't, give 0.18 eV in this supercell. Taken as they stand, DFT's give a path along c at 1.07 eV. That figure comes from a run that broke down, so it is no result. The path also needs 1 other kind of hop, with a lower saddle, which only the potential calculated. For such a defect a potential can be much farther from DFT than for a simple ion in a salt. In the supercell the potential has 0.18 eV for the saddle that limits its own easiest path, and on the same structures, with no atom moved, a second potential, MACE-MPA-0, has 0.05 eV.", "The remaining notes are on the crystal's structure and ground state.", "Another structure of this formula, one from our own calculations in space group I4/mmm, lies 29 meV per atom below the crystal.", "A non-collinear magnetic order, of which none was calculated, is likely to be lower.", "In its magnetic order, a distortion strains the crystal by up to 0.6% and shifts atoms by up to 0.06 Å, which is averaged out in the structure that is given."]}, "run_times": {"this_calculation": ["The learned potential PET-OMat, relaxations and nudged elastic bands for an interstitial's hops, then single points of the smaller cell in MACE-MPA-0 (49 atoms, at least 14 paths, minima and saddles relaxed again with 289 atoms): 10 min on 16 vCPUs (AMD EPYC).", "The learned potential PET-OMat, finite-difference Hessian to precondition DFT's steps, 3 runs (49 atoms): 26 to 27 s each on 4 vCPUs (AMD EPYC), summing to 79 s.", "r²SCAN single point, 6 runs (49 atoms, 5×5×5 k-mesh, spin-polarised): 3.5 to 7.3 min each on 16 vCPUs (AMD EPYC), summing to 33 min.", "r²SCAN single point, 7 runs (49 atoms, 5×5×5 k-mesh, spin-polarised): 3.9 to 10 h each on 16 vCPUs (AMD EPYC), summing to 37 h.", "r²SCAN single point, with its SCF unconverged, 3 runs (49 atoms, 5×5×5 k-mesh, spin-polarised): 93 min to 5.4 h each on 16 vCPUs (AMD EPYC), summing to 10 h.", "r²SCAN single point, out of memory, 2 runs (49 atoms, 5×5×5 k-mesh, spin-polarised): 2 s each on 32 vCPUs (AMD EPYC).", "Together these used 757 vCPU-hours."]}}